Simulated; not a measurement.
{"series": "cyclo[C(CHCH2)CHCHCHCH]* → cyclo[C(CCH2)CHCHCHCH]* + H* on δ-Ni₂Si(100)", "what_changes": "the layer that covers the face", "about": "These values are gathered from the members' own records, and the series may have further members that aren't given here. A pair of members is compared in the methods that have both. The methods disagree on it if two put it in opposite orders, each by more than any stated margin, and it's otherwise too close to tell if one is within that margin. Signs are counted likewise. A percentage is null where the mean size is within the margin. Agreement between methods doesn't show that they're right.", "quantities": [{"quantity": "the top above the reactants, in eV", "methods_and_checks": ["Plane-wave PAW DFT. rev-vdW-DF2 made the structures and vibrations, from starts that learned potentials proposed, and r²SCAN+rVV10, optB88-vdW and RPBE are single points on those structures. optB88-vdW is close kin to rev-vdW-DF2, so their agreement shows little. RPBE has no dispersion, so it binds large fragments too weakly, to the slab and to each other. A star marks what is adsorbed. Energies are electronic, with no zero-point energy unless they say so. PET-MAD ran with D3 dispersion. A covered cell keeps its whole layer, and no barrier to getting through that is counted. Against 15 barriers of small molecules on Ru, Rh, Ir and NiAl, derived from measurements (three are those of functionals that match molecular beams, one of them RPBE), the mean absolute error was 0.41 eV (46% of the mean size) in rev-vdW-DF2, 0.50 (55%) in r²SCAN+rVV10, 0.35 (39%) in optB88-vdW and 0.16 (18%) in RPBE. On average rev-vdW-DF2 put the 7 from the gas 0.56 eV (77%) too low, the 5 splittings on the surface 0.29 eV (31%) too low and the 3 recombinations 0.28 eV (22%) too high. In rev-vdW-DF2, 29 differences between them of over 0.2 eV (0.87 on average) were 58% off, and 86% had the right sign. So rev-vdW-DF2 missed our pass mark (0.2 eV and 25%, with differences under 50% off and 85% right in sign). RPBE met it. Trends between faces are barely tested. No measured case had a halogen, a precursor or a large ligand, or was on Mo or a silicide. That check is of clean faces. Among spectators only two values were checked, water's binding among O on Ru and CO's barrier to burning among O on Rh (with 0.44 of a layer, against the measured 0.5), and the mean absolute error was 0.18 eV (20% of the mean size) in rev-vdW-DF2, 0.33 (37%) in r²SCAN+rVV10, 0.18 (21%) in optB88-vdW and 0.27 (30%) in RPBE. These are too few for a pass."], "members": [{"member": "none", "rev-vdW-DF2": 1.1, "r²SCAN+rVV10": 1.1, "optB88-vdW": 1.2, "RPBE": 1.29}, {"member": "Si*, 16 in the cell, or 15.3 a nm²", "note": "Its own record lists doubts.", "rev-vdW-DF2": 1.73, "r²SCAN+rVV10": 1.87, "optB88-vdW": 1.71, "RPBE": 1.85}], "agreement": {"margin": 0.05, "all methods but RPBE": {"on_each_member's_sign": {"agree": 2, "disagree": 0}, "on_each_pair's_order": {"agree": 1, "disagree": 0}}, "all methods": {"on_each_member's_sign": {"agree": 2, "disagree": 0}, "on_each_pair's_order": {"agree": 1, "disagree": 0}}, "r²SCAN+rVV10 against rev-vdW-DF2": {"on_each_member's_sign": {"agree": 2, "disagree": 0}, "on_each_pair's_order": {"agree": 1, "disagree": 0}, "mean_difference": 0.07, "mean_absolute_difference_as_percent_of_the_mean_size": 4.9, "mean_absolute_difference_in_changes_between_members_as_percent_of_their_mean_size": 22.2}, "optB88-vdW against rev-vdW-DF2": {"on_each_member's_sign": {"agree": 2, "disagree": 0}, "on_each_pair's_order": {"agree": 1, "disagree": 0}, "mean_difference": 0.04, "mean_absolute_difference_as_percent_of_the_mean_size": 4.2, "mean_absolute_difference_in_changes_between_members_as_percent_of_their_mean_size": 19.0}, "RPBE against rev-vdW-DF2": {"on_each_member's_sign": {"agree": 2, "disagree": 0}, "on_each_pair's_order": {"agree": 1, "disagree": 0}, "mean_difference": 0.155, "mean_absolute_difference_as_percent_of_the_mean_size": 11.0, "mean_absolute_difference_in_changes_between_members_as_percent_of_their_mean_size": 11.1}}}]}